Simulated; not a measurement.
{"formula": "CuScSnTe3", "space_group": "Cmcm", "property": "effective masses", "method": {"name": "r²SCAN+rVV10 without spin–orbit coupling or phonons, as the bare bands' conductivity masses, averaged over each edge's carriers at 300 K", "program": "The DFT code and BoltzTraP2 26.3.1"}, "notes": ["A carrier's mass is the harmonic mean over directions.", "The distance to the next band is the least at one k-point, among the states within 0.1 eV of the edge.", "Spin–orbit coupling on its heavy atoms can change the masses markedly.", "Coordinates of k are in the reciprocal axes of the conventional cell.", "The remaining notes are on the crystal's structure and ground state.", "r²SCAN+rVV10 puts Cu's and Ag's filled d levels too high, so such a compound's gap is typically 0.6 to 1.1 eV too narrow, and can close.", "With spin–orbit coupling a gap in r²SCAN+rVV10 is usually too narrow, so it needn't be nearer the real one than the gap without."], "caution": "Some of these results are doubtful; see the notes after them.", "structure": {"cell": {"a": 4.147, "b": 14.167, "c": 10.707}, "sites": [["Cu", "4c", 0, 0.4711, 0.25], ["Sc", "4a", 0, 0, 0], ["Sn", "4c", 0, 0.766, 0.25], ["Te", "4c", 0, 0.084, 0.25], ["Te", "8f", 0, 0.3589, 0.0581]], "relaxed_in": "r²SCAN+rVV10", "starting_structure": "a calculated one from the Open Quantum Materials Database"}, "values": {"electron_mass_mₑ": 0.42, "electron_masses_by_direction_mₑ": {"along b": 0.38, "along a": 0.43, "along c": 0.44}, "electron_density_of_states_mass_mₑ": 1.2, "effective_density_of_conduction_states_at_300_K_per_cm3": 3.1e+19, "conduction_bottom_at": "zone-boundary point k = (0.5, 0.5, 0)", "distance_to_the_next_conduction_band_eV": 0.32, "hole_mass_mₑ": 0.4, "hole_masses_by_direction_mₑ": {"along a": 0.2, "along b": 0.71, "along c": 0.8}, "hole_density_of_states_mass_mₑ": 0.51, "effective_density_of_valence_states_at_300_K_per_cm3": 9.2e+18, "valence_top_at": "zone-boundary point k = (0, 1, 0)", "distance_to_the_next_valence_band_eV": 0.16}, "ground_state": {"method": "r²SCAN+rVV10", "program": "dft", "energy_above_hull_meV_per_atom": 46, "magnetic_order": "none"}, "notes_on_the_results": {"notes": ["The gap of these bands, 0.21 eV, is well under HSE06's with spin–orbit coupling, 0.38, so a light band's mass is probably too light."], "on_the_method": {"known_error": "These bands' gap is far from HSE06's, which our tests don't cover, and a light band's mass can then be off by a factor of two or more."}}, "run_times": {"this_property": ["r²SCAN+rVV10 single point with band energies, 6 runs (12 atoms, 96 k-points): from 10 s (bands at 42 k-points) to 23 s (bands at 320 k-points) on 16 vCPUs (AMD EPYC), summing to 1.8 min.", "BoltzTraP2, band interpolation and Boltzmann transport (12 atoms, 6 bands, 735 irreducible k-points): 16 s on 4 vCPUs (AMD EPYC).", "Together these used 30 vCPU-minutes."]}}